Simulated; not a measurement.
{"formula": "La4RhIrTe2", "space_group": "P2/m", "property": "Bader charges", "method": {"name": "r²SCAN+rVV10, with Bader's analysis of the density", "program": "our DFT code", "known_error": "In our tests on over 100 crystals, our DFT code's and VASP's mean charges of an element differed by 0.01 e in the median, and by about 0.3 e at most, in perchlorates, where our DFT code's match a calculation with all the electrons."}, "notes": ["A Bader charge is not an oxidation state: in a salt it's usually smaller, and in an alloy it also counts how the atoms share the space.", "Our own script averages the atoms' charges, and gives any maximum of the density on a bond between two like atoms of a non-metal or metalloid to those atoms.", "Electrons between the atoms, as in an electride, count as an atom's unless the density has a maximum there.", "The values leave out spin–orbit coupling."], "values": {"mean_charges_e": {"La": 1.5, "Rh": -1.66, "Ir": -1.83, "Te": -1.25}, "mean_basin_volumes_Å3": {"La": 23.0, "Rh": 31.5, "Ir": 33.1, "Te": 41.1}}, "structure": {"cell": {"a": 7.379, "b": 4.272, "c": 7.968, "beta": 108.01}, "sites": [["La", "2m", 0.2642, 0, 0.7903], ["La", "2n", 0.2384, 0.5, 0.2095], ["Rh", "1a", 0, 0, 0], ["Ir", "1e", 0.5, 0.5, 0], ["Te", "1f", 0, 0.5, 0.5], ["Te", "1g", 0.5, 0, 0.5]], "relaxed_in": "r²SCAN+rVV10", "starting_structure": "a calculated one from the Alexandria database"}, "ground_state": {"method": "r²SCAN+rVV10", "program": "our DFT code", "energy_above_hull_meV_per_atom": 48, "magnetic_order": "none"}, "run_times": {"this_property": ["Our DFT code, r²SCAN+rVV10 single point with Bader charges (8 atoms, 384 k-points): 20 s on 16 vCPUs (AMD EPYC)."]}}